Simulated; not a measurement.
{"formula": "SrPdIn3", "space_group": "I4mm", "property": "orbital make-up of the electronic states", "method": {"name": "r²SCAN, with Löwdin's projections of the states", "program": "our DFT code", "known_error": "In our tests on 61 crystals, our DFT code and VASP agreed within 0.05 eV on a centre and 1 point on a share nine times in ten, but another choice of orbitals often changes a share by 10 to 60% of itself, and typically moves a centre by 0.1 eV, or by 0.3 for an early metal's d and 0.7 for a metal's p."}, "notes": ["Our DFT code projects the states on free atoms' orbitals, made orthogonal by Löwdin's method, and our own script averages over energy, so counts and shares are approximate.", "A shell's centre is the mean energy of the middle 80% of its filled states, over all its element's atoms, and its marks are the means around their 10% and 90% points. Its count includes its share of the bonds, so a formally empty shell has one too.", "Energies are from the Fermi level, and states are counted down to −12 eV, or −17 for In 5s and In 5p. A shell may have gaps between its marks, so its centre is a mean and needn't be a level. Weight in a distant band can pull a mark far out, and the centre too.", "Densities of states are of both spins, and are converged to about 5%, except beside narrow peaks and in dips. Those at the Fermi level are averaged over about 0.1 eV, so beside a steep edge they take in its tail.", "The rest of the states lies in shells that aren't named, such as most elements' outer s, or in no orbital, as between the atoms. Most metals' empty p shells aren't projected on, so their neighbours' counts and shares take in part of that weight.", "The empty d shell of Sr is projected on for the shares, and not for the counts.", "The d shell of Sr is wide enough to take in part of the neighbours' states, so its weight at the Fermi level can be too high.", "These states are calculated without spin–orbit coupling, which would split In 5p."], "values": {"filled_shells": {"Pd 4d": {"electrons_per_atom": 9.4, "centre_eV": -2.99, "lower_mark_eV": -4.0, "upper_mark_eV": -1.9}, "In 5s": {"electrons_per_atom": 1.2, "centre_eV": -5.45, "lower_mark_eV": -8.3, "upper_mark_eV": -1.6}, "In 5p": {"electrons_per_atom": 2.2, "centre_eV": -2.62, "lower_mark_eV": -6.6, "upper_mark_eV": -0.4}}, "states_at_the_fermi_level_per_eV_per_atom": 0.43, "mean_states_per_eV_per_atom_in_ranges_from_the_fermi_level": {"−1.5 to 0 eV": 0.49, "−0.3 to 0 eV": 0.45, "0 to 0.3 eV": 0.42, "0 to 1.5 eV": 0.36}, "shares_at_the_fermi_level_percent": {"In 5p": 57, "Sr 4d": 20, "Pd 4d": 10, "In 5s": 8, "the rest": 5}, "states_at_the_fermi_level_per_eV_per_atom_of_its_element": {"Sr 4d": 0.42, "Pd 4d": 0.21, "In 5s": 0.059, "In 5p": 0.4}}, "structure": {"cell": {"a": 4.643, "c": 11.933}, "sites": [["Sr", "2a", 0, 0, 0], ["Pd", "2a", 0, 0, 0.3814], ["In", "2a", 0, 0, 0.6029], ["In", "4b", 0, 0.5, 0.2631]], "relaxed_in": "r²SCAN", "starting_structure": "a calculated one from the Alexandria database"}, "ground_state": {"method": "r²SCAN", "program": "our DFT code", "energy_above_hull_meV_per_atom": 27, "magnetic_order": "none"}, "notes_on_the_results": {"notes": ["Within 1.5 eV of the Fermi level the density of states, per eV and atom and averaged over about 0.1 eV, is highest (0.58) at −0.55 eV. Within 1.5 eV of the Fermi level it is lowest (0.31) at the upper end of that range."]}, "run_times": {"this_property": ["Our DFT code, r²SCAN single point with density of states, 2 runs (5 atoms, 8×8×8 k-mesh, 15×15×15 k-mesh for the density of states): 89 s to 1.9 min each on 4 vCPUs (Intel Xeon).", "Of these, the runs added for the analysis of the shells (methods run: r²SCAN) used 7.5 vCPU-minutes.", "Of these, the runs added for the analysis of the Fermi level (methods run: r²SCAN) used 5.9 vCPU-minutes.", "A calculation may also rest on runs that weren't added for it."]}}